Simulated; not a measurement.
{"formula": "Fr2BePo2", "space_group": "Ibam", "property": "electric field gradients and quadrupole couplings", "method": {"name": "r²SCAN+rVV10", "program": "dft", "known_error": "In our tests on 74 crystals, 83 quadrupole couplings of various elements lay typically 10% from the measured ones, and within 25% four times in five, though small ones can be far off."}, "notes": ["The gradients are for atoms at rest. Vzz is the tensor's principal value of largest size. A coupling is the size of eQVzz/h, for the isotope's tabulated quadrupole moment Q (Stone, IAEA, INDC(NDS)-0833, 2021).", "Spin–orbit coupling is left out, which can move the gradients at and beside Po. In our tests it moved some heavy elements' by next to nothing, and Bi's in Bi₂Se₃ by over half.", "We haven't compared a gradient at Fr and Po with measurement, so the known error doesn't cover it.", "The remaining notes are on the crystal's structure and ground state.", "Nearly all the compounds of Fr and Po from which the hull is built are copies of like elements' compounds, so a missing competing phase is likelier than usual.", "Without spin–orbit coupling, the gap in r²SCAN+rVV10 of a compound of Pb, Bi or Po can be far wider than the real one, as it is in PbTe and Bi₂Te₃.", "With spin–orbit coupling a gap in r²SCAN+rVV10 is usually too narrow, so it needn't be nearer the real one than the gap without."], "caution": "Some of these results are doubtful; see the notes after them.", "values": {"sites": {"Fr": {"Vzz_1e21_V_per_m2": -10.3, "asymmetry": 0.78}, "Be": {"Vzz_1e21_V_per_m2": 0.05, "asymmetry": 0.83, "Vzz_axis": "along a", "isotope": "9Be", "quadrupole_coupling_size_MHz": 0.064, "highest_NQR_line_MHz": 0.035}, "Po": {"Vzz_1e21_V_per_m2": -36.6, "asymmetry": 0.33}}}, "structure": {"cell": {"a": 7.977, "b": 15.5, "c": 7.042}, "sites": [["Fr", "8j", 0.1688, 0.3541, 0], ["Be", "4a", 0, 0, 0.25], ["Po", "8j", 0.1637, 0.0921, 0]], "relaxed_in": "r²SCAN+rVV10", "starting_structure": "a guess, made by putting other elements into another crystal's structure, with its cell estimated from like compounds, by learned potentials and a fit to DFT's volumes"}, "ground_state": {"method": "r²SCAN+rVV10", "program": "dft", "energy_above_hull_meV_per_atom": 0, "magnetic_order": "none"}, "notes_on_the_results": {"notes": ["Where the asymmetry is near 1, Vzz's sign and axis say little."]}, "run_times": {"this_property": ["r²SCAN+rVV10 single point with electric field gradients (10 atoms, 96 k-points): 57 s on 4 vCPUs (Intel Xeon)."]}}